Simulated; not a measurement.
{"formula": "C8H24Br2N4", "space_group": "P2_1/c", "property": "electric field gradients and quadrupole couplings", "method": {"name": "r²SCAN+rVV10", "program": "dft", "known_error": "In our tests on 74 crystals, 83 quadrupole couplings of various elements lay typically 10% from the measured ones, and within 25% four times in five, though small ones can be far off."}, "notes": ["The gradients are for atoms at rest. Vzz is the tensor's principal value of largest size. A coupling is the size of eQVzz/h, for the isotope's tabulated quadrupole moment Q (Stone, IAEA, INDC(NDS)-0833, 2021). A site's number counts its element's sites in the structure's order.", "Our tests had no ²H, and no ¹⁴N in a molecule. Where water or a CH₃, NH₃ or NH₄ group turns, a measured coupling is an average, and can be far smaller.", "The remaining notes are on the crystal's structure and ground state.", "In a crystal of molecules, the gap in r²SCAN+rVV10 was typically 35 to 45% narrower than by G₀W₀ in our tests."], "caution": "Some of these results are doubtful; see the notes after them.", "values": {"sites": {"C1": {"Vzz_1e21_V_per_m2": 0.56, "asymmetry": 0.93}, "C2": {"Vzz_1e21_V_per_m2": 2.23, "asymmetry": 0.29}, "C3": {"Vzz_1e21_V_per_m2": 2.4, "asymmetry": 0.42}, "C4": {"Vzz_1e21_V_per_m2": 3.73, "asymmetry": 0.15}, "H1": {"Vzz_1e21_V_per_m2": 2.7, "asymmetry": 0.03, "isotope": "2H", "quadrupole_coupling_size_MHz": 0.187, "highest_NQR_line_MHz": 0.141}, "H2": {"Vzz_1e21_V_per_m2": 2.75, "asymmetry": 0.05, "isotope": "2H", "quadrupole_coupling_size_MHz": 0.19, "highest_NQR_line_MHz": 0.145}, "H3": {"Vzz_1e21_V_per_m2": 2.67, "asymmetry": 0.08, "isotope": "2H", "quadrupole_coupling_size_MHz": 0.184, "highest_NQR_line_MHz": 0.142}, "H4": {"Vzz_1e21_V_per_m2": 3.18, "asymmetry": 0.14, "isotope": "2H", "quadrupole_coupling_size_MHz": 0.22, "highest_NQR_line_MHz": 0.172}, "H5": {"Vzz_1e21_V_per_m2": 2.6, "asymmetry": 0.05, "isotope": "2H", "quadrupole_coupling_size_MHz": 0.179, "highest_NQR_line_MHz": 0.137}, "H6": {"Vzz_1e21_V_per_m2": 2.58, "asymmetry": 0.06, "isotope": "2H", "quadrupole_coupling_size_MHz": 0.178, "highest_NQR_line_MHz": 0.136}, "H7": {"Vzz_1e21_V_per_m2": 2.67, "asymmetry": 0.06, "isotope": "2H", "quadrupole_coupling_size_MHz": 0.184, "highest_NQR_line_MHz": 0.141}, "H8": {"Vzz_1e21_V_per_m2": 2.67, "asymmetry": 0.08, "isotope": "2H", "quadrupole_coupling_size_MHz": 0.185, "highest_NQR_line_MHz": 0.142}, "H9": {"Vzz_1e21_V_per_m2": 1.52, "asymmetry": 0.04, "isotope": "2H", "quadrupole_coupling_size_MHz": 0.105, "highest_NQR_line_MHz": 0.08}, "H10": {"Vzz_1e21_V_per_m2": 2.67, "asymmetry": 0.08, "isotope": "2H", "quadrupole_coupling_size_MHz": 0.184, "highest_NQR_line_MHz": 0.142}, "H11": {"Vzz_1e21_V_per_m2": 2.62, "asymmetry": 0.04, "isotope": "2H", "quadrupole_coupling_size_MHz": 0.181, "highest_NQR_line_MHz": 0.138}, "H12": {"Vzz_1e21_V_per_m2": 2.7, "asymmetry": 0.03, "isotope": "2H", "quadrupole_coupling_size_MHz": 0.187, "highest_NQR_line_MHz": 0.142}, "N1": {"Vzz_1e21_V_per_m2": -8.8, "asymmetry": 0.25, "isotope": "14N", "quadrupole_coupling_size_MHz": 4.35, "highest_NQR_line_MHz": 3.53}, "N2": {"Vzz_1e21_V_per_m2": 2.38, "asymmetry": 0.76, "isotope": "14N", "quadrupole_coupling_size_MHz": 1.18, "highest_NQR_line_MHz": 1.11}, "Br": {"Vzz_1e21_V_per_m2": -6.33, "asymmetry": 0.65, "Vzz_axis": "at 85° to the line to its nearest atom, an H", "isotope": "79Br", "quadrupole_coupling_size_MHz": 47.3, "highest_NQR_line_MHz": 25.2}}}, "structure": {"cell": {"a": 5.791, "b": 12.478, "c": 9.294, "beta": 100.34}, "sites": [["C", "4e", 0.0289, 0.2157, 0.1396], ["C", "4e", 0.0796, 0.524, 0.0657], ["C", "4e", 0.096, 0.6319, 0.2838], ["C", "4e", 0.2208, 0.1695, 0.0667], ["H", "4e", 0.0998, 0.2217, 0.7177], ["H", "4e", 0.101, 0.7545, 0.4442], ["H", "4e", 0.146, 0.1177, 0.9755], ["H", "4e", 0.173, 0.0364, 0.3119], ["H", "4e", 0.1681, 0.5682, 0.3606], ["H", "4e", 0.1797, 0.0391, 0.6319], ["H", "4e", 0.2088, 0.5767, 0.0283], ["H", "4e", 0.2435, 0.6711, 0.2465], ["H", "4e", 0.2324, 0.1863, 0.4445], ["H", "4e", 0.3485, 0.1221, 0.1411], ["H", "4e", 0.4501, 0.2002, 0.5929], ["H", "4e", 0.4593, 0.2246, 0.9423], ["N", "4e", 0.0564, 0.0879, 0.3465], ["N", "4e", 0.35, 0.2425, 0.5076], ["Br", "4e", 0.367, 0.6114, 0.7012]], "relaxed_in": "r²SCAN+rVV10", "starting_structure": "a measured one from the Crystallography Open Database"}, "ground_state": {"method": "r²SCAN+rVV10", "program": "dft", "energy_above_hull_meV_per_atom": 84, "magnetic_order": "none"}, "notes_on_the_results": {"notes": ["By Löwdin's projections, Br's p orbital along the axis of Vzz holds 1.95 electrons, and the two across it 1.87 each on average. These counts move charge from anions to cations, so they compare only between sites with like neighbours, and to about 0.03 electron. In our tests an imbalance of under 0.2 electron followed the gradient poorly.", "Where the asymmetry is near 1, Vzz's sign and axis say little.", "The remaining notes are on the crystal's structure and ground state.", "Its volume ends 5% smaller than in the measured structure from which it began. The calculation leaves out thermal and zero-point expansion."]}, "run_times": {"this_property": ["r²SCAN+rVV10 single point with electric field gradients (76 atoms, 60 k-points): 22 s on 16 vCPUs (AMD EPYC).", "r²SCAN+rVV10 single point (76 atoms, 60 k-points): 32 s on 16 vCPUs (AMD EPYC).", "Together these used 14 vCPU-minutes."]}}